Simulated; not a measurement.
{"formula": "PtRuO4", "space_group": "I4_1md", "property": "effective masses", "method": {"name": "r²SCAN without spin–orbit coupling or phonons, as the bare bands' conductivity masses, averaged over each edge's carriers at 300 K", "program": "The DFT code and BoltzTraP2 26.3.1", "known_error": "We have no test on magnets, whose masses depend strongly on the functional."}, "notes": ["A carrier's mass is the harmonic mean over directions.", "The distance to the next band is the least at one k-point, among the states within 0.1 eV of the edge.", "Spin–orbit coupling on its heavy atoms can change the masses markedly.", "The moments are held in their order, which a real crystal may have lost at 300 K. Another order, even of nearly the same energy, can halve or double a heavy mass.", "Coordinates of k are in the reciprocal axes of the conventional cell.", "The remaining notes are on the crystal's structure and ground state.", "The magnetic orders were compared without spin–orbit coupling, which is strong on Ru, and can change which is lowest.", "r²SCAN can choose the wrong magnetic order, or give one to a crystal that really has none."], "caution": "Some of these results are doubtful; see the notes after them.", "values": {"electron_mass_mₑ": 0.94, "electron_masses_by_direction_mₑ": {"in the ab plane": 0.81, "along c": 1.4}, "electron_density_of_states_mass_mₑ": 2.4, "effective_density_of_conduction_states_at_300_K_per_cm3": 9.4e+19, "conduction_bottom_at": "near k = (0.2, 0, 0.38)", "distance_to_the_next_conduction_band_of_its_spin_eV": 0.4, "hole_mass_mₑ": 1.5, "hole_masses_by_direction_mₑ": {"in the ab plane": 1.5, "along c": 1.4}, "hole_density_of_states_mass_mₑ": 2.4, "effective_density_of_valence_states_at_300_K_per_cm3": 9.4e+19, "valence_top_at": "near k = (0.54, 0, 0)", "distance_to_the_next_valence_band_of_its_spin_eV": 0.19}, "structure": {"cell": {"a": 6.399, "c": 6.276}, "sites": [["Pt", "4a", 0, 0, 0], ["Ru", "4a", 0, 0, 0.4962], ["O", "8b", 0, 0.3058, 0.5008], ["O", "8b", 0, 0.3104, 0.9954]], "relaxed_in": "r²SCAN", "starting_structure": "a calculated one from the Alexandria database"}, "ground_state": {"method": "r²SCAN", "program": "dft", "energy_above_hull_meV_per_atom": 0, "magnetic_order": "antiferromagnetic"}, "notes_on_the_results": {"notes": ["The gap of these bands, 0.14 eV, is well under HSE06's, 1.48, but HSE06 can overstate the gaps of such compounds, so either may be the nearer.", "The real crystal may be a metal, without these band edges.", "The remaining notes are on the crystal's structure and ground state.", "Without a U, the gap in r²SCAN of a compound with moments on an open d shell can be several times too narrow."]}, "run_times": {"this_property": ["r²SCAN single point with band energies, 6 runs (12 atoms, 360 k-points, spin-polarised): from 13 s (bands at 2 k-points) to 44 s (bands at 320 k-points) on 16 vCPUs (AMD EPYC), summing to 2.9 min.", "BoltzTraP2, band interpolation and Boltzmann transport (12 atoms, 8 bands, 587 irreducible k-points): 9 s on 4 vCPUs (AMD EPYC).", "Together these used 46 vCPU-minutes."]}}